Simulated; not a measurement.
{"formula": "LaYAlGe", "space_group": "Amm2", "property": "relaxed structure and formation energy", "method": {"name": "r²SCAN", "program": "dft", "known_error": "On alloys and other crystals with few anions or none in our tests, it missed measured formation enthalpies by 0.05 eV per atom and volumes by 1.5% on average. Its competing phases and elements may have used any of our builds. Put on one zero, their energies agreed within 0.13 meV per atom in nine of ten, but about one magnetic run in fifty ended in another state."}, "notes": ["A learned potential took the relaxation's first steps, and DFT finished it. No distortion of lower symmetry was looked for, except any that an order of spins or orbitals brings, so the crystal may be unstable against one.", "The hull is built from a list of measured and predicted phases of these elements, in the same method. Most of those were relaxed by a learned potential and then loosely by DFT, which in a few left the potential's cell as it was.", "In our tests the cohesive energies of 22 transition metals missed by 0.4 eV per atom on average, and a compound carries its elements' errors in proportion.", "The states at the Fermi level are averaged over about 0.1 eV.", "The formation energy is relative to double hcp La, hcp Y (ferromagnetic in r²SCAN, unlike the real metal; the moments lower that metal by about 40 meV per Y atom), fcc Al and diamond Ge.", "Our list of phases has no other structure of this formula, so none was compared."], "caution": "Some of these results are doubtful; see the notes after them.", "structure": {"cell": {"a": 4.103, "b": 4.487, "c": 11.313}, "sites": [["La", "2a", 0, 0, 0], ["Y", "2b", 0.5, 0, 0.2817], ["Al", "2b", 0.5, 0, 0.5783], ["Ge", "2a", 0, 0, 0.7199]], "relaxed_in": "r²SCAN", "before_relaxation": {"source": "a calculated one from the Alexandria database", "space_group": "Amm2", "cell": {"a": 4.107, "b": 4.477, "c": 11.322}, "sites": [["La", "2a", 0, 0, 0], ["Y", "2b", 0.5, 0, 0.282], ["Al", "2b", 0.5, 0, 0.5773], ["Ge", "2a", 0, 0, 0.7214]]}}, "values": {"formation_energy_eV_per_atom": -0.744, "energy_above_hull_meV_per_atom": 60, "cohesive_energy_eV_per_atom": 4.62, "band_gap_eV": 0.0, "states_at_fermi_level_per_eV_per_atom": 0.53, "unenhanced_sommerfeld_coefficient_mJ_per_K2_per_mol_of_atoms": 1.24, "density_g_per_cm3": 5.22, "volume_Å3_per_atom": 26.03, "magnetic_order": "ferromagnetic", "kind_of_order_is_decided_in_this_method": false, "net_moment_μB_per_formula_unit": 0.6, "dimensions_of_bonding": 3, "is_polar": true, "nearest_neighbours_Å": {"Al–Ge": 2.6, "Y–Ge": 3.12, "La–Al": 3.17}, "neighbours": {"La": "4 Al at 3.17 Å, 3 Ge (1 at 3.17 and 2 at 3.35 Å) and 6 Y (2 at 3.79 and 4 at 3.92 Å)", "Y": "4 Ge at 3.12 Å, 3 Al (2 at 3.21 and 1 at 3.36 Å) and 6 La (2 at 3.79 and 4 at 3.92 Å)", "Al": "2 Ge at 2.60 Å (104° apart), 4 La at 3.17 Å and 3 Y (2 at 3.21 and 1 at 3.36 Å)", "Ge": "2 Al at 2.60 Å (104° apart), 4 Y at 3.12 Å and 3 La (1 at 3.17 and 2 at 3.35 Å)"}, "lowest_mixture_of_other_formulas": [{"formula": "La4Ge3", "space_group": "I-43d", "share_of_atoms": 0.389, "formation_energy_eV_per_atom": -0.974, "structure_is_by_analogy": true}, {"formula": "YAl2", "space_group": "Fd-3m", "share_of_atoms": 0.333, "formation_energy_eV_per_atom": -0.581, "structure_is_from": "the Materials Project"}, {"formula": "Y5Ge3", "space_group": "P6_3/mcm", "share_of_atoms": 0.222, "formation_energy_eV_per_atom": -0.927, "structure_is_from": "the Materials Project"}, {"formula": "LaAl", "space_group": "Cmcm", "share_of_atoms": 0.056, "formation_energy_eV_per_atom": -0.466, "structure_is_from": "the Materials Project"}], "energy_above_that_mixture_meV_per_atom": 60}, "notes_on_the_results": {"notes": ["The magnetic order is undecided, since a rougher run with opposed spins, which are slight within the atomic spheres, ended near or below parallel spins and wasn't followed up. DFT often gives a metal weak moments that the real one lacks, so this one's may not be real."]}, "run_times": {"relaxation_and_ground_state": ["The learned potential PET-MAD, first guess at the structure, which DFT may not use (4 atoms): 13 s on 4 vCPUs (AMD EPYC).", "r²SCAN single point, 8 runs: from 7 s (4 atoms, 336 k-points, light settings) to 24 s (8 atoms, 168 k-points, spin-polarised, light settings) on 4 vCPUs (AMD EPYC), summing to 2.2 min.", "r²SCAN single point (8 atoms, 192 k-points, spin-polarised, light settings): 8 s on 16 vCPUs (AMD EPYC).", "r²SCAN relaxation, 3 runs (4 atoms): from 18 s (420 k-points, spin-polarised, 6 steps) to 87 s (2,048 k-points, spin-polarised, 6 steps) on 16 vCPUs, summing to 2.3 min.", "r²SCAN relaxation (4 atoms, 420 k-points, 5 steps): 17 s on 4 vCPUs (AMD EPYC).", "r²SCAN single point with band energies (4 atoms, 2,048 k-points, bands at 351 k-points, spin-polarised): 34 s on 16 vCPUs (AMD EPYC).", "Together these used 58 vCPU-minutes."]}}